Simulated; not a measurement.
{"material": "amorphous SiO₂/largely crystalline HfO₂ with an oxide layer of 50% Bi and 50% Sc, at 3.6×10¹⁴ cations/cm²", "family": "thinner and thicker dipole layers between amorphous silica and largely crystalline hafnia", "design": {"dopant": "Sc", "codopant": "Bi", "share": 50, "cations": 4}, "added_cations_1e14_per_cm2": {"Bi": 1.81, "Sc": 1.81}, "method": "Learned potentials made this structure. NEP89 quenched the two films, and PET-MAD relaxed them, and then, with every mass set to 25 u, melted the middle of the stack at 5000 K, held it at 3200 K for 4.5 ps, cooled it to 1400 K in 9 ps and then to 100 K, and relaxed it. r²SCAN at 500 eV (PAW, Γ point, dipole correction) then relaxed it for up to 12 steps, towards 0.12 eV/Å. Atoms tagged 0 stayed where the potentials put them, and those tagged 2 moved as one body. The undoped stacks' and crystalline oxides' values were calculated beforehand in the DFT code, with the same PAW files. A threshold shift is the vacuum step of a blank, which is the same stack with a layer of HfO₂, less this stack's. The blank's layer has as many cations as this one. What HSE06 adds to the blank is taken from a blank with eight. No cell was tested for whether bonds still join the silica to the hafnia.", "check_against_measurements": "At this dose the method failed its check. With La, Al and Y, mean shifts from the blank were 0.165 V off, where predicting no shift gives 0.166, though the three came out in the measured order. From the stack with no layer, which wasn't the check's zero, they were 0.05 V off. The measured values were interpolated or scaled from other doses, and the other elements and quantities are unchecked at this one. No measured shift was compared for Bi. Measured with Sc alone, in other stacks: −0.05 V for a whole film of its oxide, with fixed charge taken out (Adachi et al., ECS Transactions 11(4), 157, 2007).", "limits": "There is no silicon channel, gate metal or fixed charge, and the layer was put at the interface by hand. The potentials have no explicit long-range electrostatics. PET-MAD's energies favour large dipoles more than r²SCAN's do, so it probably exaggerates differences between layers. The slab's free faces can set its gap. The melt's height is fixed by an assumed volume for each oxide, which the added thickness mostly repeats.", "note": "This is one small glass. Its step scatters from glass to glass by 0.6 to 1.2 V, depending on the layer, so only the mean of many is a prediction. A state's shares are as the DFT code divides it among the atoms, and another division would give other shares.", "zero_of_the_shifts": "The blank only adds HfO₂ to HfO₂, which should shift nothing, yet its vacuum step lies 0.21 ± 0.05 V from that of the stack with no layer, for an unknown cause. So the zero of these shifts is unsure by about that much, and those from the blank were mostly more negative than the measured ones.", "threshold_shift_of_all_cells_V": {"mean": -0.332, "standard_error": 0.062, "cells": 126, "mean_from_the_stack_with_no_layer": -0.119}, "r2SCAN": {"vacuum_step_hafnia_less_silica_eV": -1.283, "slab_gap_eV": 3.824, "highest_filled_state_shares": {"Si": 0.02, "O": 0.96, "Hf": 0.02, "Sc": 0.0, "Bi": 0.01}, "lowest_empty_state_shares": {"Si": 0.0, "O": 0.38, "Hf": 0.07, "Sc": 0.02, "Bi": 0.52}, "threshold_shift_V": 0.272, "largest_force_left_eV_per_angstrom": 0.153, "dopants": {"Bi": {"effective_coordination_number": 3.44, "oxygen_bond_angstrom": 2.189, "share_of_its_oxygens_on_Si": 0.14, "share_of_its_oxygens_on_Hf": 1.0}, "Sc": {"effective_coordination_number": 6.07, "oxygen_bond_angstrom": 2.152, "share_of_its_oxygens_on_Si": 0.15, "share_of_its_oxygens_on_Hf": 0.92}}, "Si_O_Si_bridges": 44, "oxygens_on_one_Si": 8, "O_O_bonds": 0}, "structure_from_the_learned_potentials": {"cell_angstrom": [10.5, 10.5, 28.0], "elements": "Si O Si Si Si O O O O Si O O Si O O O O O Si O O Si O O Si Si O Si O Si O O O O Si O O Si O Si O O O Si Si O Si Si Si O Si O O O Si O O O O O O O O Si O O O O O Si O O Hf O Hf O O O O O O Hf O O O Hf Hf O Hf O O Hf Hf Hf O O Hf O Hf O O Hf Hf Hf O Hf O O O Hf O O Hf Hf Hf O O O O O O Hf O O Hf O O O O O O O O O O Hf O O Hf Hf O O O O O Sc O Bi O Sc Bi O O O", "tags": "0000100111000100000111001101100111011011100001101100001110011011110010002212121222122121222221112111211221222211221221211221112222211111121111111111111111", "positions_angstrom": [[8.664, 9.329, 6.307], [10.185, 8.838, 6.246], [7.684, 6.596, 6.16], [7.259, 2.282, 8.586], [7.823, 8.821, 11.684], [2.057, 10.131, 6.228], [5.978, 1.662, 7.792], [2.516, 5.688, 11.411], [4.364, 7.424, 12.007], [2.755, 2.347, 9.17], [9.453, 3.037, 5.313], [3.985, 9.291, 7.703], [4.941, 5.082, 6.333], [10.138, 10.308, 9.567], [10.035, 4.465, 7.562], [1.264, 8.725, 8.292], [8.048, 9.364, 7.827], [1.68, 3.224, 8.359], [7.469, 8.053, 8.627], [7.071, 9.095, 15.369], [3.554, 7.31, 9.53], [8.214, 10.231, 15.299], [6.226, 5.941, 5.817], [8.746, 0.332, 5.697], [5.211, 4.345, 9.259], [3.851, 6.414, 10.856], [8.416, 2.32, 7.471], [9.174, 0.711, 10.512], [4.113, 3.174, 9.426], [5.539, 1.998, 6.246], [4.389, 0.881, 5.976], [10.421, 5.768, 12.253], [10.464, 7.763, 10.406], [7.895, 1.39, 9.784], [3.386, 0.126, 7.018], [2.178, 1.891, 10.604], [0.495, 4.805, 10.01], [2.026, 5.938, 6.181], [8.599, 10.236, 11.676], [4.855, 8.978, 11.892], [6.706, 3.687, 9.209], [6.88, 1.986, 5.324], [7.811, 8.13, 5.559], [4.512, 8.522, 9.004], [0.859, 4.606, 8.476], [10.082, 1.85, 11.223], [1.093, 2.029, 11.791], [1.22, 8.806, 6.67], [1.091, 4.947, 11.494], [5.015, 5.33, 10.533], [9.922, 4.499, 5.933], [8.8, 5.603, 5.538], [1.813, 5.718, 7.782], [5.887, 7.891, 8.486], [10.182, 7.342, 11.942], [1.202, 3.57, 12.322], [6.396, 9.057, 12.367], [4.932, 5.23, 7.937], [3.539, 5.602, 5.715], [1.754, 9.506, 10.973], [3.358, 0.296, 16.753], [0.9, 5.006, 5.417], [4.784, 9.449, 10.327], [0.732, 9.1, 9.788], [7.744, 8.217, 10.187], [8.692, 7.699, 12.47], [4.967, 3.49, 6.022], [1.839, 7.519, 5.928], [0.692, 8.044, 12.98], [8.409, 1.913, 5.9], [7.998, 6.759, 7.775], [3.024, 1.074, 8.261], [6.281, 5.297, 21.161], [7.392, 3.547, 20.87], [4.529, 0.108, 18.639], [10.114, 0.044, 20.673], [8.511, 7.228, 16.991], [7.723, 1.798, 22.684], [1.389, 1.054, 13.035], [4.914, 1.794, 22.636], [10.113, 3.54, 20.669], [3.616, 0.044, 22.26], [0.51, 7.654, 16.928], [2.144, 0.043, 20.868], [7.394, 0.049, 20.871], [2.067, 8.985, 17.115], [1.029, 1.794, 21.15], [0.768, 5.376, 18.843], [1.031, 8.794, 21.152], [2.472, 8.795, 22.682], [2.472, 1.797, 22.676], [8.868, 3.544, 22.258], [1.031, 5.293, 21.151], [9.732, 3.535, 18.59], [8.705, 8.86, 18.871], [8.127, 3.499, 17.207], [6.282, 8.798, 21.159], [6.008, 5.044, 18.748], [9.883, 7.206, 18.567], [8.743, 1.714, 18.841], [4.865, 0.047, 20.677], [4.5, 6.997, 18.503], [1.939, 5.306, 17.176], [8.868, 0.046, 22.259], [7.725, 5.295, 22.687], [1.961, 9.669, 13.035], [10.166, 1.795, 22.629], [4.915, 5.296, 22.635], [2.143, 7.044, 20.869], [6.278, 1.797, 21.16], [1.822, 8.994, 15.009], [3.471, 5.26, 18.748], [3.617, 7.043, 22.261], [3.614, 3.544, 22.26], [9.953, 0.027, 18.599], [10.111, 7.043, 20.669], [4.915, 8.794, 22.632], [3.427, 1.808, 18.856], [2.472, 5.294, 22.681], [8.305, 5.249, 15.311], [6.016, 1.807, 19.037], [8.871, 7.045, 22.26], [7.725, 8.801, 22.686], [0.717, 1.884, 19.044], [4.541, 3.509, 18.458], [3.042, 7.021, 16.988], [4.864, 7.045, 20.676], [10.166, 5.292, 22.626], [4.864, 3.544, 20.677], [2.144, 3.546, 20.864], [10.167, 8.79, 22.628], [5.496, 2.646, 16.665], [0.809, 8.846, 19.047], [3.482, 8.877, 18.614], [5.905, 0.016, 17.128], [7.163, 8.7, 17.401], [8.778, 5.404, 18.692], [7.393, 7.048, 20.876], [7.29, 1.721, 17.41], [7.454, 5.491, 17.142], [3.941, 9.841, 12.898], [5.955, 7.021, 17.092], [7.448, 1.196, 15.152], [0.37, 3.466, 16.9], [5.948, 8.801, 19.048], [1.94, 1.859, 17.432], [2.991, 3.596, 16.946], [5.062, 0.942, 15.377], [0.811, 5.684, 15.355], [0.061, 7.902, 14.997], [9.975, 4.134, 14.922], [9.547, 9.65, 14.656], [0.807, 0.135, 17.125], [8.524, 10.476, 16.973]]}, "structure_after_r2SCAN": {"cell_angstrom": [10.5, 10.5, 28.0], "elements": "Si O Si Si Si O O O O Si O O Si O O O O O Si O O Si O O Si Si O Si O Si O O O O Si O O Si O Si O O O Si Si O Si Si Si O Si O O O Si O O O O O O O O Si O O O O O Si O O Hf O Hf O O O O O O Hf O O O Hf Hf O Hf O O Hf Hf Hf O O Hf O Hf O O Hf Hf Hf O Hf O O O Hf O O Hf Hf Hf O O O O O O Hf O O Hf O O O O O O O O O O Hf O O Hf Hf O O O O O Sc O Bi O Sc Bi O O O", "tags": "0000100111000100000111001101100111011011100001101100001110011011110010002212121222122121222221112111211221222211221221211221112222211111121111111111111111", "positions_angstrom": [[8.664, 9.329, 6.307], [10.185, 8.838, 6.246], [7.684, 6.596, 6.16], [7.259, 2.282, 8.586], [7.858, 8.843, 11.665], [2.057, 10.131, 6.228], [5.978, 1.662, 7.792], [2.558, 5.696, 11.36], [4.375, 7.473, 11.99], [2.777, 2.361, 9.158], [9.453, 3.037, 5.313], [3.985, 9.291, 7.703], [4.941, 5.082, 6.333], [10.157, 10.344, 9.526], [10.035, 4.465, 7.562], [1.264, 8.725, 8.292], [8.048, 9.364, 7.827], [1.68, 3.224, 8.359], [7.469, 8.053, 8.627], [7.499, 9.982, 15.258], [3.556, 7.315, 9.517], [8.806, 10.952, 15.154], [6.226, 5.941, 5.817], [8.746, 0.332, 5.697], [5.232, 4.36, 9.26], [3.887, 6.444, 10.848], [8.416, 2.32, 7.471], [9.2, 0.738, 10.483], [4.135, 3.187, 9.403], [5.539, 1.998, 6.246], [4.389, 0.881, 5.976], [10.542, 5.898, 12.311], [10.532, 7.844, 10.49], [7.896, 1.398, 9.78], [3.386, 0.126, 7.018], [2.208, 1.964, 10.6], [0.458, 4.881, 9.992], [2.026, 5.938, 6.181], [8.626, 10.265, 11.645], [4.883, 9.026, 11.867], [6.721, 3.696, 9.199], [6.88, 1.986, 5.324], [7.811, 8.13, 5.559], [4.512, 8.522, 9.004], [0.859, 4.606, 8.476], [10.1, 1.894, 11.174], [1.099, 2.122, 11.754], [1.22, 8.806, 6.67], [1.104, 5.039, 11.448], [5.052, 5.355, 10.53], [9.922, 4.499, 5.933], [8.8, 5.603, 5.538], [1.813, 5.718, 7.782], [5.887, 7.891, 8.486], [10.266, 7.484, 12.047], [1.178, 3.666, 12.278], [6.426, 9.059, 12.337], [4.932, 5.23, 7.937], [3.539, 5.602, 5.715], [1.795, 9.619, 10.944], [3.991, 0.968, 16.564], [0.9, 5.006, 5.417], [4.811, 9.47, 10.294], [0.77, 9.157, 9.794], [7.779, 8.199, 10.182], [8.745, 7.783, 12.502], [4.967, 3.49, 6.022], [1.839, 7.519, 5.928], [0.757, 8.205, 13.083], [8.409, 1.913, 5.9], [7.998, 6.759, 7.775], [3.024, 1.074, 8.261], [6.897, 6.071, 21.034], [8.009, 4.321, 20.744], [5.11, 0.836, 18.519], [10.73, 0.818, 20.546], [9.194, 8.139, 16.819], [8.34, 2.572, 22.558], [1.454, 1.221, 13.018], [5.531, 2.568, 22.51], [10.729, 4.314, 20.542], [4.233, 0.818, 22.133], [1.231, 8.023, 16.961], [2.761, 0.817, 20.741], [8.01, 0.823, 20.744], [2.612, 9.633, 16.954], [1.645, 2.568, 21.023], [1.365, 6.03, 18.785], [1.647, 9.568, 21.026], [3.089, 9.569, 22.556], [3.088, 2.571, 22.549], [9.485, 4.318, 22.131], [1.647, 6.067, 21.024], [10.37, 4.323, 18.47], [9.292, 9.658, 18.787], [8.78, 4.338, 16.925], [6.898, 9.572, 21.032], [6.641, 5.802, 18.514], [10.472, 7.997, 18.512], [9.348, 2.534, 18.652], [5.481, 0.821, 20.55], [5.148, 7.738, 18.351], [2.576, 6.093, 17.092], [9.484, 0.82, 22.133], [8.342, 6.069, 22.56], [2.029, 9.85, 13.033], [10.783, 2.569, 22.502], [5.531, 6.07, 22.508], [2.759, 7.818, 20.742], [6.895, 2.571, 21.033], [2.144, 9.375, 14.987], [4.103, 6.028, 18.66], [4.234, 7.817, 22.134], [4.231, 4.318, 22.133], [10.561, 0.831, 18.462], [10.728, 7.817, 20.542], [5.531, 9.568, 22.506], [4.043, 2.537, 18.707], [3.088, 6.068, 22.554], [9.333, 6.324, 15.222], [6.65, 2.638, 18.893], [9.487, 7.818, 22.134], [8.341, 9.574, 22.559], [1.327, 2.625, 18.922], [5.169, 4.255, 18.305], [3.764, 7.738, 16.828], [5.48, 7.819, 20.549], [10.783, 6.066, 22.499], [5.48, 4.318, 20.55], [2.76, 4.32, 20.737], [10.783, 9.564, 22.502], [6.109, 3.359, 16.466], [1.389, 9.602, 18.887], [4.07, 9.609, 18.46], [6.544, 0.821, 17.082], [7.76, 9.538, 17.316], [9.365, 6.217, 18.532], [8.009, 7.822, 20.749], [7.906, 2.543, 17.211], [8.139, 6.326, 16.972], [4.002, 9.959, 12.816], [6.654, 7.818, 16.963], [8.153, 1.969, 14.99], [1.004, 4.122, 16.823], [6.539, 9.56, 18.933], [2.571, 2.596, 17.297], [3.619, 4.348, 16.859], [5.709, 1.547, 15.233], [1.575, 6.188, 15.212], [0.246, 8.148, 15.163], [10.634, 4.732, 14.868], [10.03, 10.11, 14.594], [1.43, 0.852, 16.997], [9.134, 11.232, 16.833]]}, "run_times": ["melt and quench of 2 cells with the learned potential PET-MAD, 64 runs (154 atoms): 2,175 to 4,203 s each on 4 vCPUs (AMD EPYC, Intel Xeon).", "r²SCAN relaxation, 128 runs (154 atoms): 75 to 1,168 s each on 16 vCPUs (AMD EPYC, Intel Xeon).", "HSE06 single point, 4 runs (154 atoms): 345 to 671 s each on 16 vCPUs (AMD EPYC, Intel Xeon)."]}